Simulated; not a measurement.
{"material": "TiSb₂ on GaN(10-10)", "family": "contacts to nitride semiconductors", "design": {"semiconductor": "GaN", "face": "(10-10)", "contact": "TiSb2"}, "name": "TiSb₂ on GaN(10-10)", "semiconductor": "GaN", "semiconductor_face": "(10-10)", "contact": "TiSb2", "contact_structure": "relaxed from COD 8100156", "contact_space_group": "I4/mcm", "spin": "none, so any magnetic order is left out", "terminating_element": null, "segregated_element": null, "method": "Periodic cells of alternating semiconductor and contact, each with two interfaces and its own orientation of the contact, which takes the strain. The learned potential PET-MAD chose each cell's endings and arrangement. Our DFT code then relaxed all but the semiconductor's middle in r²SCAN (PAW, 480 eV). A barrier joins r²SCAN's Fermi level to the bulk's HSE06 band edges through the electrostatic potential in that middle, with spin–orbit coupling in the valence edge. It and the interface energy are means of the cell's two interfaces. The interface energy is against the bulk semiconductor and the strained contact, whose strain energy is the learned potential's, at the chemical potentials given, which are in the middle of any range that is left free, and against the pure element for any added atoms. That with no reservoir has each cell at the potentials that favour it least, of those that the two crystals allow. A relaxation has settled once its forces are under 0.12 eV/Å and the next step promises under 0.03 eV, or once they are under 0.35 eV/Å and two steps have gained under 0.03 eV.", "check_against_measurements": {"summary": "This method failed its comparison with measurements on such contacts. Against published electron barriers of 13 contacts on GaN and AlN, it was 1.16 eV off (root mean square), though studies of n-type and p-type layers differ by more than that among themselves. Within one study, the difference between two contacts was 1.00 eV off, which is worse than the 0.42 eV of predicting none. AlGaN₂, BN, most compounds and interface energies are unchecked. That comparison came before the search was made to favour stoichiometric faces, and a rerun of most of its cases was still worse than predicting none. The calculated gaps of GaN and AlN are 3.15 and 5.61 eV, against a measured 3.43 (Liu et al., MRS Proceedings) and 6.02 (Physical Review B 82, 075208, 2010). So these values are this method's, and aren't known to be a real contact's.", "properties": {}}, "notes": ["with one cell, the barrier is that of the arrangement found, and another search could give a different one", "every interface is clean and at 0 K; the search lets the outer 3 to 4 Å of each crystal mix, which for a reactive metal can take up most or all of the contact, as that may be only 11 Å thick", "the search is short and can miss the lowest arrangement, and the barriers have no image lowering or band bending", "the k-mesh is shifted to leave out the zone's centre, so states at a band's very edge aren't sampled; a negative barrier means that the Fermi level lies in the band, and its size is rough", "VASP supplied the band edges' small steps from the k-mesh to the true extrema, and the spin–orbit shift", "in choosing the cells, any more or less N than a stoichiometric face has was priced at whichever end of the semiconductor's range of chemical potentials favours it least"], "electron_barrier_eV": 0.48, "hole_barrier_eV": 2.67, "hse06_band_gap_eV": 3.15, "interface_energy_J_per_m2": 0.76, "interface_energy_with_no_reservoir_J_per_m2": 1.07, "values_are": "means over the cells", "cells_without_a_result": 0, "barrier_standard_error_eV": 0.27, "barrier_standard_error_is": "from the 0.27 eV by which such a contact's cells usually scatter", "chemical_potentials_against_the_elements_eV": {"Ga": -0.65, "N": -0.65, "Ti": -0.63, "Sb": -0.32}, "cells": [{"contact_face": "(112)", "contact_strains_percent": [1.0, -6.5], "area_angstrom2": 49.7, "formula": "Ga54N54Sb22Ti14", "electron_barrier_eV": 0.48, "hole_barrier_eV": 2.67, "interface_energy_J_per_m2": 0.76, "k_mesh": [6, 4, 1], "largest_force_eV_per_angstrom": 0.069, "relaxation_settled": true, "thickest_mixed_layer_angstrom": 0.0, "contact_atoms": 36, "contact_atoms_over_3.6_angstrom_from_the_semiconductors": 25, "structure_from_the_learned_potential": {"lattice_angstrom": [[0.0, 5.194, 0.0], [-9.565, 0.0, 0.0], [-1.585, 1.301, 41.193]], "species": ["Sb", "Sb", "Ti", "Ti", "Sb", "Sb", "Sb", "Sb", "Ti", "Ti", "Ti", "Ga", "N", "N", "N", "Ga", "Ga", "N", "Ga", "N", "N", "Ga", "Ga", "N", "N", "Ga", "Ga", "N", "Ga", "N", "N", "Ga", "Ga", "Ga", "N", "N", "N", "N", "Ga", "Ga", "Ga", "Ga", "N", "Ga", "N", "Ga", "N", "Ga", "N", "Ga", "N", "Ga", "N", "Ga", "N", "Ga", "N", "Ga", "N", "Ga", "N", "Ga", "N", "Ga", "N", "Ga", "N", "Ga", "N", "Ga", "N", "Ga", "N", "Ga", "N", "Ga", "N", "Ga", "N", "Ga", "N", "Ga", "N", "Ga", "N", "Ga", "N", "Ga", "N", "Ga", "Ga", "Ga", "N", "N", "N", "N", "Ga", "Ga", "Ga", "N", "N", "Ga", "N", "Ga", "Ga", "N", "N", "Ga", "Ga", "N", "N", "Ga", "N", "Ga", "Ga", "N", "N", "N", "Ga", "Ti", "Ti", "Ti", "Sb", "Sb", "Sb", "Sb", "Ti", "Ti", "Sb", "Sb", "Sb", "Sb", "Sb", "Sb", "Ti", "Ti", "Sb", "Sb", "Sb", "Sb", "Ti", "Ti", "Sb", "Sb"], "cartesian_positions_angstrom": [[-4.949, 4.387, -16.838], [-7.82, 4.384, -16.84], [-8.731, 1.795, -16.584], [-4.038, 1.797, -16.583], [-1.601, 0.49, -15.641], [-6.384, 1.404, -14.968], [-3.618, 3.278, -13.995], [-9.139, 3.279, -13.996], [-9.541, 0.671, -13.086], [-3.214, 0.67, -13.086], [-6.379, 4.992, -12.819], [-1.597, 2.783, -12.088], [-1.594, 0.692, -11.997], [-7.925, 0.596, -11.921], [-4.83, 0.593, -11.921], [-7.638, 2.582, -11.901], [-5.115, 2.58, -11.9], [-1.595, 3.251, -10.199], [-1.594, 5.204, -10.133], [-7.974, 3.21, -10.081], [-4.78, 3.209, -10.08], [-7.978, 5.155, -10.054], [-4.776, 5.154, -10.054], [-3.174, 0.628, -9.212], [-0.016, 0.629, -9.212], [-0.015, 2.582, -9.213], [-3.174, 2.582, -9.212], [-6.377, 0.616, -9.176], [-6.377, 2.572, -9.126], [-0.011, 3.226, -7.383], [-3.179, 3.227, -7.382], [-0.008, 5.183, -7.344], [-3.18, 5.183, -7.343], [-6.377, 5.181, -7.316], [-6.377, 3.228, -7.327], [-4.774, 0.633, -6.442], [-7.981, 0.633, -6.442], [-1.595, 0.636, -6.442], [-1.594, 2.591, -6.433], [-7.985, 2.589, -6.426], [-4.769, 2.589, -6.426], [-4.78, -0.001, -4.587], [-4.78, 3.238, -4.605], [-1.594, -0.0, -4.588], [-1.595, 3.237, -4.609], [-7.973, -0.001, -4.587], [-7.975, 3.238, -4.605], [-6.377, 2.599, -3.682], [-6.377, 0.642, -3.682], [-3.188, 2.599, -3.682], [-3.188, 0.642, -3.682], [0.0, 2.599, -3.682], [0.0, 0.642, -3.682], [-3.188, 0.002, -1.841], [-3.188, 3.239, -1.841], [0.0, 0.002, -1.841], [0.0, 3.239, -1.841], [-6.377, 0.002, -1.841], [-6.377, 3.239, -1.841], [-4.783, 2.599, -0.92], [-4.783, 0.642, -0.92], [-1.594, 2.599, -0.92], [-1.594, 0.642, -0.92], [-7.971, 2.599, -0.92], [-7.971, 0.642, -0.92], [-1.594, 0.002, 0.92], [-1.594, 3.239, 0.92], [-7.971, 0.002, 0.92], [-7.971, 3.239, 0.92], [-4.783, 0.002, 0.92], [-4.783, 3.239, 0.92], [-3.188, 2.599, 1.841], [-3.188, 0.642, 1.841], [0.0, 2.599, 1.841], [0.0, 0.642, 1.841], [-6.377, 2.599, 1.841], [-6.377, 0.642, 1.841], [0.0, 0.002, 3.682], [0.0, 3.239, 3.682], [-6.377, 0.002, 3.682], [-6.377, 3.239, 3.682], [-3.188, 0.002, 3.682], [-3.188, 3.239, 3.682], [-1.592, 2.598, 4.587], [-1.591, 0.643, 4.605], [-7.971, 2.599, 4.587], [-7.971, 0.643, 4.608], [-4.784, 2.598, 4.587], [-4.786, 0.643, 4.606], [-4.796, 5.193, 6.426], [-1.58, 5.193, 6.426], [-7.97, 5.195, 6.431], [-7.971, 3.241, 6.44], [-1.584, 3.237, 6.443], [-4.792, 3.237, 6.443], [-3.188, 0.639, 7.327], [-3.188, 2.592, 7.317], [-6.386, 2.595, 7.342], [-9.555, 2.595, 7.342], [-9.554, 0.639, 7.383], [-6.388, 0.639, 7.383], [-3.187, 5.181, 9.123], [-3.187, 3.223, 9.181], [-9.543, 5.193, 9.212], [-6.396, 5.193, 9.212], [-6.396, 3.24, 9.21], [-9.545, 3.239, 9.21], [-4.799, 2.574, 10.049], [-1.576, 2.573, 10.05], [-4.786, 0.624, 10.081], [-1.588, 0.623, 10.082], [-7.97, 2.625, 10.139], [-7.97, 0.671, 10.206], [-4.45, 5.174, 11.894], [-1.921, 5.172, 11.896], [-4.757, 3.221, 11.925], [-1.62, 3.214, 11.927], [-7.97, 3.319, 12.002], [-7.971, 0.22, 12.101], [-3.195, 2.294, 12.674], [-0.012, 3.218, 13.104], [-6.367, 3.225, 13.107], [-5.971, 0.631, 13.99], [-0.401, 0.624, 13.992], [-3.193, 2.235, 15.272], [-7.972, 3.326, 15.723], [-0.839, 2.042, 16.768], [-5.547, 2.04, 16.772], [-1.748, 4.646, 16.995], [-4.634, 4.646, 17.003], [-7.973, 0.638, 17.274], [-3.187, 2.072, 18.695], [-9.397, 3.31, 19.258], [-6.546, 3.313, 19.259], [-5.614, 0.727, 19.461], [-0.763, 0.725, 19.457], [-3.187, 4.466, 20.207], [-7.97, 0.677, 21.157], [-4.613, 1.829, 22.084], [-1.764, 1.828, 22.084], [-0.834, 4.412, 21.901], [-5.543, 4.413, 21.901], [-7.97, 3.073, 22.685], [-3.185, 4.497, 24.009]]}, "structure_relaxed_in_r2scan": {"lattice_angstrom": [[0.0, 5.194, 0.0], [-9.565, 0.0, 0.0], [-1.593, 1.322, 41.125]], "species": ["Sb", "Sb", "Ti", "Ti", "Sb", "Sb", "Sb", "Sb", "Ti", "Ti", "Ti", "Ga", "N", "N", "N", "Ga", "Ga", "N", "Ga", "N", "N", "Ga", "Ga", "N", "N", "Ga", "Ga", "N", "Ga", "N", "N", "Ga", "Ga", "Ga", "N", "N", "N", "N", "Ga", "Ga", "Ga", "Ga", "N", "Ga", "N", "Ga", "N", "Ga", "N", "Ga", "N", "Ga", "N", "Ga", "N", "Ga", "N", "Ga", "N", "Ga", "N", "Ga", "N", "Ga", "N", "Ga", "N", "Ga", "N", "Ga", "N", "Ga", "N", "Ga", "N", "Ga", "N", "Ga", "N", "Ga", "N", "Ga", "N", "Ga", "N", "Ga", "N", "Ga", "N", "Ga", "Ga", "Ga", "N", "N", "N", "N", "Ga", "Ga", "Ga", "N", "N", "Ga", "N", "Ga", "Ga", "N", "N", "Ga", "Ga", "N", "N", "Ga", "N", "Ga", "Ga", "N", "N", "N", "Ga", "Ti", "Ti", "Ti", "Sb", "Sb", "Sb", "Sb", "Ti", "Ti", "Sb", "Sb", "Sb", "Sb", "Sb", "Sb", "Ti", "Ti", "Sb", "Sb", "Sb", "Sb", "Ti", "Ti", "Sb", "Sb"], "cartesian_positions_angstrom": [[-4.933, 4.425, -16.804], [-7.824, 4.425, -16.805], [-8.732, 1.844, -16.543], [-4.024, 1.844, -16.543], [-1.595, 0.519, -15.588], [-6.378, 1.53, -14.942], [-3.659, 3.348, -13.998], [-9.096, 3.348, -13.998], [-9.574, 0.756, -13.086], [-3.18, 0.756, -13.086], [-6.378, 5.03, -12.839], [-1.595, 2.844, -12.085], [-1.595, 0.741, -11.959], [-7.956, 0.583, -11.926], [-4.799, 0.583, -11.926], [-7.629, 2.568, -11.914], [-5.126, 2.568, -11.914], [-1.595, 3.274, -10.165], [-1.595, 5.223, -10.132], [-7.971, 3.211, -10.064], [-4.784, 3.211, -10.064], [-7.977, 5.155, -10.083], [-4.777, 5.155, -10.084], [-3.181, 0.639, -9.197], [-0.009, 0.639, -9.197], [-0.013, 2.591, -9.223], [-3.176, 2.591, -9.223], [-6.377, 0.624, -9.175], [-6.377, 2.579, -9.14], [-0.01, 3.232, -7.366], [-3.179, 3.232, -7.366], [-0.007, 5.187, -7.358], [-3.182, 5.187, -7.358], [-6.377, 5.185, -7.339], [-6.377, 3.232, -7.317], [-4.775, 0.637, -6.436], [-7.979, 0.637, -6.436], [-1.594, 0.639, -6.435], [-1.594, 2.595, -6.44], [-7.984, 2.593, -6.435], [-4.77, 2.593, -6.435], [-4.781, -0.001, -4.598], [-4.78, 3.238, -4.595], [-1.594, -0.0, -4.599], [-1.594, 3.238, -4.598], [-7.973, -0.001, -4.598], [-7.974, 3.238, -4.595], [-6.377, 2.599, -3.682], [-6.377, 0.642, -3.682], [-3.188, 2.599, -3.682], [-3.188, 0.642, -3.682], [0.0, 2.599, -3.682], [0.0, 0.642, -3.682], [-3.188, 0.002, -1.841], [-3.188, 3.239, -1.841], [0.0, 0.002, -1.841], [0.0, 3.239, -1.841], [-6.377, 0.002, -1.841], [-6.377, 3.239, -1.841], [-4.783, 2.599, -0.92], [-4.783, 0.642, -0.92], [-1.594, 2.599, -0.92], [-1.594, 0.642, -0.92], [-7.971, 2.599, -0.92], [-7.971, 0.642, -0.92], [-1.594, 0.002, 0.92], [-1.594, 3.239, 0.92], [-7.971, 0.002, 0.92], [-7.971, 3.239, 0.92], [-4.783, 0.002, 0.92], [-4.783, 3.239, 0.92], [-3.188, 2.599, 1.841], [-3.188, 0.642, 1.841], [0.0, 2.599, 1.841], [0.0, 0.642, 1.841], [-6.377, 2.599, 1.841], [-6.377, 0.642, 1.841], [0.0, 0.002, 3.682], [0.0, 3.239, 3.682], [-6.377, 0.002, 3.682], [-6.377, 3.239, 3.682], [-3.188, 0.002, 3.682], [-3.188, 3.239, 3.682], [-1.592, 2.595, 4.598], [-1.591, 0.64, 4.596], [-7.971, 2.596, 4.598], [-7.971, 0.64, 4.598], [-4.784, 2.595, 4.597], [-4.786, 0.64, 4.596], [-4.795, 5.188, 6.435], [-1.582, 5.188, 6.435], [-7.971, 5.191, 6.44], [-7.971, 3.235, 6.434], [-1.587, 3.232, 6.435], [-4.79, 3.232, 6.435], [-3.188, 0.632, 7.32], [-3.188, 2.585, 7.338], [-6.384, 2.588, 7.355], [-9.558, 2.588, 7.355], [-9.557, 0.633, 7.368], [-6.385, 0.633, 7.368], [-3.188, 5.169, 9.143], [-3.188, 3.213, 9.174], [-9.553, 5.186, 9.224], [-6.389, 5.186, 9.224], [-6.386, 3.233, 9.192], [-9.556, 3.233, 9.192], [-4.795, 2.552, 10.078], [-1.582, 2.552, 10.078], [-4.78, 0.604, 10.073], [-1.597, 0.604, 10.073], [-7.971, 2.627, 10.131], [-7.971, 0.679, 10.162], [-4.446, 5.137, 11.922], [-1.93, 5.137, 11.922], [-4.779, 3.179, 11.919], [-1.598, 3.179, 11.919], [-7.971, 3.358, 11.953], [-7.971, 0.247, 12.082], [-3.188, 2.309, 12.712], [0.018, 3.287, 13.088], [-6.395, 3.287, 13.088], [-5.962, 0.666, 13.973], [-0.415, 0.666, 13.974], [-3.189, 2.189, 15.298], [-7.971, 3.33, 15.672], [-0.836, 2.094, 16.804], [-5.541, 2.095, 16.805], [-1.736, 4.697, 16.96], [-4.641, 4.698, 16.959], [-7.971, 0.655, 17.324], [-3.189, 2.119, 18.694], [-9.409, 3.324, 19.322], [-6.534, 3.324, 19.323], [-5.618, 0.733, 19.428], [-0.76, 0.733, 19.427], [-3.189, 4.52, 20.211], [-7.971, 0.726, 21.125], [-4.631, 1.914, 22.0], [-1.746, 1.914, 22.0], [-0.842, 4.501, 21.904], [-5.535, 4.502, 21.904], [-7.971, 3.13, 22.68], [-3.188, 4.567, 23.899]]}}], "notes_on_the_results": {"notes": ["the search could add or remove atoms at the chemical potentials given, as if from a reservoir, and the interface energy includes what that gained; had the two crystals been their only source, with pure elements left over, the same cells would give 1.07 J/m², or less if those elements reacted in turn"]}, "run_times": ["structure search with the learned potential PET-MAD (144 atoms): 683 s on 16 vCPUs (AMD EPYC).", "r²SCAN relaxation in our DFT code (144 atoms): 324 s on 16 vCPUs (AMD EPYC).", "r²SCAN single point in our DFT code (144 atoms): 1,272 s on 16 vCPUs (AMD EPYC)."]}